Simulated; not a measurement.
{"formula": "PbBrF", "space_group": "P4/nmm", "property": "the thermal expansion, the Grüneisen parameter, and the volume and bulk modulus when warm", "method": {"name": "quasi-harmonic phonons, starting from the crystal as relaxed in r²SCAN", "program": "The DFT code; the learned potential PET-OMAD; the learned potential PET-MAD; the learned potential PET-OMat", "settings": {"functional": "r2SCAN", "axes": false}, "run_in": "r²SCAN", "by_quantity": ["Grüneisen parameter: r²SCAN, quasi-harmonic to first order, at 300 K", "heat capacity: r²SCAN, quasi-harmonic to first order, at constant pressure, with the electrons' part, if any, at 300 K", "linear thermal expansion: r²SCAN, quasi-harmonic to first order, at 300 K; a mean over directions"], "in_general": "Phonons at a few wavevectors are calculated with the crystal pulled and pushed, after relaxing it in the chosen functional. Grüneisen's relation gives the expansion, at the volume of 0 K. Further anharmonicity and magnetic disorder are left out. For 50 simple crystals at 300 K, PBEsol and r²SCAN were typically 5–10% off measurement, and one time in ten a quarter off (Adachi, 2009; Corruccini and Gniewek, 1961; others). The DFT code gives the forces and stresses. Our own scripts take the compliance and the phonons by finite differences, and sum over the modes. Learned potentials, on structures that they relaxed, usually guide the choice of wavevectors and swelling.", "caveats": ["Learned potentials only chose its wavevectors and screened its stability.", "This first-order formula was chosen here over the full quasi-harmonic one because it matched measured expansions better, and this crystal may have been among those compared."]}, "caution": "Some of these results are doubtful; see the notes after them.", "values": {"mean_linear_thermal_expansion_at_300_K_by_r²SCAN_in_10⁻⁶/K": 31.5, "mean_linear_thermal_expansion_from_300_to_1000_K_by_r²SCAN_in_10⁻⁶/K": null, "mean_Grüneisen_parameter_at_300_K_by_r²SCAN": 1.55, "thermal_pressure_coefficient_at_300_K_by_r²SCAN_in_MPa/K": 2.74, "Reuss_bulk_modulus_at_300_K_by_r²SCAN_in_GPa": null, "heat_capacity_at_constant_pressure_at_300_K_by_r²SCAN_in_J/(K·mol_of_atoms)": 25.1, "volume_at_300_K_with_vibrations_by_r²SCAN_in_Å³_per_atom": "23.19 (and 22.53 without them)", "mean_linear_thermal_expansion_at_300_K_in_the_full_quasi-harmonic_approximation_by_r²SCAN_in_10⁻⁶/K": null, "share_of_the_positive_part_of_the_expansion_at_300_K_that_modes_with_a_negative_Grüneisen_parameter_cancel_by_r²SCAN_in_%": 0}, "structure": {"origin_choice": 2, "cell": {"a": 4.177, "c": 7.746}, "sites": [["Pb", "2c", 0.25, 0.25, 0.1886], ["Br", "2c", 0.25, 0.25, 0.6535], ["F", "2a", 0.75, 0.25, 0]], "relaxed_in": "r²SCAN", "starting_structure": "a measured one from the Crystallography Open Database"}, "notes_on_the_results": {"notes": ["Thermal expansion, quasi-harmonic to first order, in the DFT code with r²SCAN. The phonons are frozen waves at 4 special wavevectors, in supercells of up to 24 atoms, with the crystal pulled and pushed by up to 0.8%. As a check, a set that samples the zone more coarsely (2 special wavevectors, in supercells of up to 24 atoms) gives a mean coefficient of 32.4 × 10⁻⁶/K and a mean Grüneisen parameter of 1.60. Both sets were chosen by the learned potential PET-MAD, which gives 33.1 × 10⁻⁶/K for the mean coefficient, on a structure that the potential relaxed and DFT didn't.", "At 300 K the mean linear coefficient is 31.5 × 10⁻⁶/K. The mean coefficient is 28.0 at 100 K, 30.8 at 200 K, 31.7 at 400 K and 31.8 at 500 K. By 700 K its mean length has changed by over 1.7%, beyond which this first-order theory isn't trusted. At face value, and if the crystal stays solid, it gives 31.9 at 700 K, 32.0 at 1000 K, 32.0 at 1300 K and an average of 31.9 from 300 to 1000 K, which isn't counted as a result. The modes and the stiffness are kept as at 0 K, so a real crystal's coefficient usually rises further when hot.", "At 300 K the coefficient is the mean Grüneisen parameter, 1.55, times the heat capacity, 1.77 J/(K cm³), over three times the bulk modulus, 29.1 GPa by Reuss's bound, all at the volume that zero-point motion gives at 0 K. The first two multiply to the thermal pressure coefficient, by which the pressure rises at fixed volume: 2.74 MPa/K. The full quasi-harmonic approximation, which lets the crystal soften as it swells, runs away by 300 K. Here the full approximation takes each frequency as a straight line in the strain. In our test on seven cubic crystals, a fifth to a third of its rise over the first-order value came from that simplification.", "The lowest third of the modes, at 50 cm⁻¹ on average and with 68% of their kinetic energy on Pb, have a Grüneisen parameter of 2.35, and add 16.3 × 10⁻⁶/K to the mean coefficient. For the middle third (94 cm⁻¹, 67% on Br) those are 1.68 and 11.5, and for the highest (210 cm⁻¹, 95% on F) 0.56 and 3.6. In the coarser set of wavevectors the parameters differ from these by up to 0.14, and the frequencies by up to 1%. No mode at these wavevectors has a negative Grüneisen parameter.", "Zero-point motion changes the static crystal's volume by +0.53%, and warming to 300 K by a further +2.41%, which makes 23.19 Å³ per atom. The bulk modulus, 32.4 GPa in the static crystal, changes far more steeply with that than a crystal's usually does. So the 13.4 GPa that it comes to when warm isn't counted as a result, and the coefficients, which are divided by it, are less sure. The heat capacity at 300 K is 24.1 J/(K·mol of atoms) at constant volume, and 25.1 at constant pressure.", "The calculated modes' frequencies follow, in cm⁻¹ at the volume of 0 K, with each one's Grüneisen parameter under an even pressure in brackets. At q = (1/4, 0, 0), which stands for 25.0% of the zone: 25 (1.66), 29 (2.98), 38 (3.68), 55 (2.40), 60 (1.60), 68 (3.05), 78 (1.12), 83 (1.08), 89 (2.49), 93 (3.10), 102 (0.50), 115 (1.31), 166 (0.85), 213 (0.27), 216 (0.72), 217 (0.32), 232 (0.59), 253 (0.20). At q = (1/4, 0, 1/2), which stands for 25.0% of the zone: 21 (9.06), 29 (3.67), 38 (3.50), 44 (0.46), 60 (3.10), 74 (0.14), 78 (1.74), 78 (2.21), 83 (3.70), 90 (0.94), 113 (1.87), 114 (1.01), 166 (0.87), 203 (0.19), 213 (0.26), 216 (0.72), 217 (0.30), 271 (0.45). At q = (1/2, 1/4, 0), which stands for 25.0% of the zone: 2 × 43 (1.83), 2 × 49 (2.97), 2 × 72 (1.01), 2 × 84 (1.92), 2 × 97 (1.17), 2 × 106 (1.78), 2 × 166 (0.95), 2 × 205 (0.67), 2 × 245 (0.36). At q = (1/2, 1/4, 1/2), which stands for 25.0% of the zone: 2 × 42 (0.88), 2 × 49 (2.39), 2 × 78 (1.71), 2 × 83 (1.20), 2 × 96 (2.48), 2 × 105 (0.74), 2 × 166 (0.95), 2 × 205 (0.68), 2 × 240 (0.21). Here q is in the reciprocal axes of the conventional cell.", "In DFT the crystal is stable at the wavevectors that were calculated, near the volume that zero-point motion gives it. It is stable throughout the zone in the learned potential PET-MAD, on a structure that the potential relaxed and DFT didn't. But in the learned potential PET-OMat, which relaxes the structure in place of DFT, the crystal has an imaginary mode of 9i cm⁻¹ at rest or under a slight strain. None of the distortions that DFT tried, frozen in with nothing relaxed, lowers its energy noticeably. If it has a very soft mode after all, DFT's wavevectors miss what that adds. Left out are defects, melting and other changes of phase, and any anharmonicity beyond the modes' shift with strain."], "on_the_method": {"caveats": ["In DFT the crystal is stable at the wavevectors that were calculated, near the volume that zero-point motion gives it. It is stable throughout the zone in the learned potential PET-MAD, on a structure that the potential relaxed and DFT didn't. But in the learned potential PET-OMat, which relaxes the structure in place of DFT, the crystal has an imaginary mode of 9i cm⁻¹ at rest or under a slight strain.", "The full quasi-harmonic approximation, which lets the crystal soften as it swells, runs away by 300 K. Here the full approximation takes each frequency as a straight line in the strain. In our test on seven cubic crystals, a fifth to a third of its rise over the first-order value came from that simplification."]}}, "run_times": {"this_calculation": ["The learned potential PET-OMAD, relaxation, and quasi-harmonic phonons in supercells (6-atom unit cell): 37 s on 4 vCPUs (Intel Xeon).", "The learned potential PET-MAD, relaxation, and quasi-harmonic phonons in supercells (6-atom unit cell): 47 s on 4 vCPUs (Intel Xeon).", "The learned potential PET-OMat, relaxation, and quasi-harmonic phonons in supercells (6-atom unit cell): 36 s on 4 vCPUs (Intel Xeon).", "The learned potential PET-MAD, search for soft phonons and shears in small supercells, with nothing relaxed (6-atom unit cell, 23 irreducible q-points): 45 s on 4 vCPUs (Intel Xeon).", "The learned potential PET-OMat, search for soft phonons and shears in small supercells, with nothing relaxed (6-atom unit cell, 23 irreducible q-points): 38 s on 4 vCPUs (Intel Xeon).", "r²SCAN single point, 18 runs: from 3 s (6 atoms, 192 k-points) to 31 s (18 atoms, 98 k-points) on 4 vCPUs (AMD EPYC), summing to 2.5 min.", "r²SCAN single point, 25 runs (24 atoms): from 9 s (36 k-points) to 19 s (32 k-points) on 16 vCPUs (AMD EPYC), summing to 5.2 min.", "Together these used 1.8 vCPU-hours."]}}